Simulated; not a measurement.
{"formula": "KScF4", "space_group": "C2/m", "property": "electronic permittivity and Born charges", "method": {"name": "HSE06 perturbation theory, with the ions held, on the structure from r²SCAN", "program": "dft", "known_error": "In our tests of HSE06 on 19 crystals without moments, the electronic permittivity was typically 2% from the measured one, and at worst 35% too low."}, "notes": ["The indices and the reflectance, at normal incidence, hold well below the gap and above the vibrations, and the polarisability is by Clausius and Mossotti's relation. A single permittivity is a mean over directions, and the single index and the reflectance follow from the mean electronic permittivity. The principal indices are listed lowest first, and the birefringence is their spread.", "Tensors have x along a and y in the plane of a and b, and a Born tensor is that of the atom at its site's listed position, with a row for each direction of the field. An element's sites are numbered in the structure's order.", "The structure's stability wasn't tested in HSE06.", "The remaining notes are on the crystal's structure and ground state.", "The gap of a halide in r²SCAN is typically 25 to 35% too narrow, by our tests."], "structure": {"cell": {"a": 15.524, "b": 4.08, "c": 13.325, "beta": 108.08}, "sites": [["K", "4i", 0.2446, 0, 0.1357], ["K", "4i", 0.3623, 0, 0.6357], ["Sc", "4i", 0.0268, 0, 0.8603], ["Sc", "4i", 0.1215, 0, 0.6144], ["F", "2a", 0, 0, 0], ["F", "2c", 0, 0, 0.5], ["F", "4i", 0.0449, 0, 0.7158], ["F", "4i", 0.1041, 0, 0.2175], ["F", "4i", 0.1606, 0, 0.929], ["F", "4i", 0.1794, 0, 0.504], ["F", "4i", 0.2344, 0, 0.7326], ["F", "4i", 0.3813, 0, 0.3815], ["F", "4i", 0.4715, 0, 0.1441]], "relaxed_in": "r²SCAN", "starting_structure": "a measured one from the Crystallography Open Database"}, "values": {"electronic_permittivity": 1.96, "refractive_index": 1.4, "principal_refractive_indices": [1.396, 1.4, 1.406], "birefringence": 0.01, "reflectance_below_the_gap": 0.028, "electronic_polarisability_Å3_per_formula_unit": 5.81, "electronic_permittivity_tensor": [[1.96, 0, 0], [0, 1.95, 0], [0, 0, 1.98]], "born_charges_e": [{"site": "K1", "mean": 1.18, "tensor": [[1.18, 0, -0.02], [0, 1.13, 0], [-0.02, 0, 1.24]]}, {"site": "K2", "mean": 1.17, "tensor": [[1.15, 0, 0.03], [0, 1.16, 0], [0.03, 0, 1.19]]}, {"site": "Sc1", "mean": 3.57, "tensor": [[3.5, 0, -0.13], [0, 3.59, 0], [-0.02, 0, 3.61]]}, {"site": "Sc2", "mean": 3.52, "tensor": [[3.47, 0, 0.05], [0, 3.56, 0], [-0.06, 0, 3.54]]}, {"site": "F1", "mean": -1.25, "tensor": [[-1.06, 0, 0.75], [0, -0.66, 0], [0.77, 0, -2.03]]}, {"site": "F2", "mean": -1.24, "tensor": [[-1.48, 0, -0.8], [0, -0.71, 0], [-0.82, 0, -1.53]]}, {"site": "F3", "mean": -1.22, "tensor": [[-1.29, 0, 0.69], [0, -0.73, 0], [0.71, 0, -1.63]]}, {"site": "F4", "mean": -1.15, "tensor": [[-1.51, 0, -0.33], [0, -0.85, 0], [-0.35, 0, -1.08]]}, {"site": "F5", "mean": -1.15, "tensor": [[-1.49, 0, -0.33], [0, -0.85, 0], [-0.33, 0, -1.11]]}, {"site": "F6", "mean": -1.11, "tensor": [[-1.22, 0, 0.4], [0, -0.85, 0], [0.4, 0, -1.28]]}, {"site": "F7", "mean": -1.12, "tensor": [[-1.19, 0, -0.36], [0, -0.87, 0], [-0.35, 0, -1.3]]}, {"site": "F8", "mean": -1.22, "tensor": [[-0.66, 0, -0.01], [0, -2.29, 0], [0.01, 0, -0.7]]}, {"site": "F9", "mean": -1.23, "tensor": [[-0.66, 0, 0.02], [0, -2.31, 0], [0, 0, -0.7]]}]}, "ground_state": {"method": "r²SCAN", "program": "dft", "energy_above_hull_meV_per_atom": 11, "magnetic_order": "none"}, "run_times": {"this_property": ["HSE06 single point (24 atoms, 10 k-points): 18 s on 16 vCPUs (AMD EPYC).", "HSE06 DFPT permittivity and Born charges with their ground state (24 atoms, 10 k-points, further k-points of its own for the field's response): 66 s on 16 vCPUs (AMD EPYC).", "Together these used 22 vCPU-minutes."]}}